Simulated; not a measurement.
{"property": "energy of a planar fault", "host": "CuAu", "host_structure": "L1₀", "fault": "antiphase boundary on (1 1 1), with a shift of 1/2[1 0 -1]", "series": ["The antiphase boundary on (1 1 1), with a shift of 1/2[1 0 -1] in L1₀ crystals", "Planar faults in L1₀ CuAu"], "definition": "The energy is the excess over the perfect crystal, for each unit of the fault's area.", "method": "r²SCAN in our DFT code, with plane waves and PAW, in a periodic cell of 22 atoms with no vacuum, and one fault in its 25 Å. The learned potential PET-MAD relaxed 4 shaken starts, and 4 in cells doubled in the plane. r²SCAN relaxed the ideal structure, the potential's lowest and a shake of the best, with the atoms and the cell's third vector free. No atom was added or removed. The plane waves faded out smoothly about a cutoff of 450 eV, with Gaussian smearing of 0.2 eV, and energies are taken to zero width. It was relaxed on 14×9×2 (generalised) k-points, and its energy is on 28×18×4 (generalised). Our DFT code's search for lower electronic states ran on each final structure, and included magnetic ones. PBEsol, RPBE and LDA repeated it as single points on r²SCAN's structures, at 360, 360 and 360 eV. The structures were scaled by 0.993 for PBEsol, 1.021 for RPBE and 0.982 for LDA, which brings the pure host to that functional's own volume. As one of a random few per cent, r²SCAN's single points were repeated in VASP 6.6.1, at 520 eV and from our DFT code's moments, on the coarser mesh and with our DFT code's change to the finer one added. There is no spin–orbit coupling, and no vibration or temperature. Neighbours are listed out to 3.28 Å, or to 1.22 times the nearest one's distance if that is more.", "known_errors": "This method missed its check against measurements. On 15 faults in eight ordered metals the median error was 41% (57 mJ/m²), 13 were too high, seven of them twofold or more, and only 52 of 75 pairs were in the right order. Cells half as long again moved 14 faults' energies by 1.2 mJ/m² (0.5%) on average, and at most by 9 (2.5%). A search with about three times the starts changed none of 19 boundaries drawn at random. A metal's expansion is an estimate, corrected by the finer mesh's stress and a guessed stiffness, and can differ by 0.05 Å from its relaxed structure's.", "fault_energy_mJ_per_m2": {"r2SCAN": 70.5, "PBEsol": 61.5, "RPBE": 68.3, "LDA": 52.7, "r2SCAN in VASP": 72.4}, "agreement": "The methods agree on the sign. They span 19.7, or 30% of their mean size.", "at_the_fault_r2SCAN": {"energy_for_each_cell_of_the_plane_meV": 57.4, "area_of_that_cell_ang2": 13.05, "on_the_coarser_mesh_mJ_per_m2": 61.2, "expansion_along_the_normal_ang": 0.02, "nearest_inequivalent_atoms": [{"element": "Cu", "height_ang": -5.41, "neighbours_ang": "1 Cu at 2.683, 2 Au at 2.684, 4 Au at 2.700, 2 Au at 2.710, 2 Cu at 2.864, 1 Cu at 3.015", "bader_charge_e": 0.35}, {"element": "Cu", "height_ang": -3.34, "neighbours_ang": "2 Au at 2.656, 2 Au at 2.674, 1 Cu at 2.683, 4 Au at 2.696, 2 Cu at 2.864, 1 Cu at 3.166", "bader_charge_e": 0.36}, {"element": "Au", "height_ang": -3.18, "neighbours_ang": "4 Cu at 2.696, 2 Cu at 2.701, 2 Cu at 2.710, 2 Au at 2.864, 1 Au at 2.893, 1 Au at 2.912, 1 Au at 3.244", "bader_charge_e": -0.35}, {"element": "Au", "height_ang": -1.11, "neighbours_ang": "2 Cu at 2.656, 2 Cu at 2.674, 1 Cu at 2.685, 2 Cu at 2.724, 2 Au at 2.864, 1 Au at 2.912, 2 Au at 2.936, 1 Au at 3.244", "bader_charge_e": -0.31}, {"element": "Cu", "height_ang": -0.9, "neighbours_ang": "2 Cu at 2.580, 2 Au at 2.674, 1 Au at 2.685, 2 Au at 2.701, 2 Au at 2.724, 2 Cu at 2.864, 1 Cu at 3.166", "bader_charge_e": 0.3}, {"element": "Cu", "height_ang": 1.11, "neighbours_ang": "2 Cu at 2.580, 2 Au at 2.674, 1 Au at 2.685, 2 Au at 2.701, 2 Au at 2.724, 2 Cu at 2.864, 1 Cu at 3.166", "bader_charge_e": 0.3}, {"element": "Au", "height_ang": 1.32, "neighbours_ang": "2 Cu at 2.656, 2 Cu at 2.674, 1 Cu at 2.685, 2 Cu at 2.724, 2 Au at 2.864, 1 Au at 2.912, 2 Au at 2.936, 1 Au at 3.244", "bader_charge_e": -0.31}, {"element": "Au", "height_ang": 3.39, "neighbours_ang": "4 Cu at 2.696, 2 Cu at 2.701, 2 Cu at 2.710, 2 Au at 2.864, 1 Au at 2.893, 1 Au at 2.912, 1 Au at 3.244", "bader_charge_e": -0.35}, {"element": "Cu", "height_ang": 3.55, "neighbours_ang": "2 Au at 2.656, 2 Au at 2.674, 1 Cu at 2.683, 4 Au at 2.696, 2 Cu at 2.864, 1 Cu at 3.166", "bader_charge_e": 0.36}]}, "starts_on_the_coarser_mesh_r2SCAN": [{"start": "the ideal structure", "atoms": 22, "energy_mJ_per_m2": 61.2, "sideways_move_from_the_ideal_ang": 0.06, "ended": "as the one given"}, {"start": "the potential's lowest", "atoms": 22, "energy_mJ_per_m2": 61.3, "sideways_move_from_the_ideal_ang": 0.04}, {"start": "a shake of the best", "atoms": 22, "energy_mJ_per_m2": 61.2, "sideways_move_from_the_ideal_ang": 0.06}], "perfect_crystal_r2SCAN": {"space_group": "P4/mmm (123)", "unstrained_cell_to_which_the_indices_refer": {"a_ang": 4.051, "b_ang": 4.051, "c_ang": 3.541, "alpha": 90.0, "beta": 90.0, "gamma": 90.0}, "bulk_modulus_at_fixed_shape_and_sites_GPa": 157, "atoms": [{"element": "Cu", "neighbours_ang": "8 Au at 2.690, 4 Cu at 2.864", "bader_charge_e": 0.35}, {"element": "Au", "neighbours_ang": "8 Cu at 2.690, 4 Au at 2.864", "bader_charge_e": -0.35}]}, "structure_r2SCAN": {"space_group": "C2/m (12)", "cell_ang": [[2.864, 0.0, 0.0], [0.0, 4.555, 0.0], [-1.432, 0.612, 24.51]], "atoms_ang": ["Cu 0.000 2.784 1.129", "Au 1.432 0.504 1.089", "Cu 0.000 1.051 3.284", "Au 1.432 3.329 3.367", "Cu 0.000 3.704 5.623", "Au 1.432 1.416 5.510", "Cu 0.000 1.996 7.692", "Au 1.432 4.274 7.853", "Cu 0.000 4.528 10.129", "Au 1.432 2.220 9.918", "Cu 1.432 0.715 12.142", "Au 0.000 3.022 12.352", "Cu 1.432 3.247 14.578", "Au 0.000 0.969 14.417", "Cu 1.432 1.539 16.647", "Au 0.000 3.827 16.760", "Cu 1.432 4.192 18.986", "Au 0.000 1.913 18.903", "Cu 1.432 2.459 21.141", "Au 0.000 4.739 21.181", "Cu 1.432 0.650 23.390", "Au 0.000 2.927 23.390"]}, "run_times": ["r²SCAN relaxation of the perfect crystal, in our DFT code (2 atoms): 34 s on 8 vCPUs (AMD EPYC).", "a search of a boundary's structures on the learned potential PET-MAD (22 atoms): 33 s on 16 vCPUs (Intel Xeon).", "r²SCAN relaxation of a fault, with single points of it and of the perfect crystal, in our DFT code (22 atoms): 1,734 s on 16 vCPUs (AMD EPYC 9755).", "PBEsol search for the perfect crystal's volume, in our DFT code (2 atoms): 20 s on 8 vCPUs (Intel Xeon).", "PBEsol single points on r²SCAN's structures, in our DFT code (22 atoms): 403 s on 16 vCPUs (Intel Xeon 6975P-C).", "RPBE search for the perfect crystal's volume, in our DFT code (2 atoms): 28 s on 8 vCPUs (Intel Xeon).", "RPBE single points on r²SCAN's structures, in our DFT code (22 atoms): 527 s on 16 vCPUs (Intel Xeon 6975P-C).", "LDA search for the perfect crystal's volume, in our DFT code (2 atoms): 18 s on 8 vCPUs (Intel Xeon).", "LDA single points on r²SCAN's structures, in our DFT code (22 atoms): 833 s on 16 vCPUs (Intel Xeon Platinum 8259CL)."]}